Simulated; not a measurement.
{"formula": "Tl2(OH)Br", "space_group": "P2_1/m", "property": "effective masses", "method": {"name": "r²SCAN+rVV10 without spin–orbit coupling or phonons, as the bare bands' conductivity masses, averaged over each edge's carriers at 300 K", "program": "The DFT code and BoltzTraP2 26.3.1", "known_error": "Without spin–orbit coupling, masses in compounds of Tl, Pb, Bi, Po or At can be far off, and in our tests on two lead chalcogenides were about four times the measured ones or more."}, "notes": ["A carrier's mass is the harmonic mean over directions.", "The distance to the next band is the least at one k-point, among the states within 0.1 eV of the edge.", "Spin–orbit coupling on its heavy atoms can change the masses markedly.", "Coordinates of k are in the reciprocal axes of the conventional cell.", "The remaining notes are on the crystal's structure and ground state.", "The gap in r²SCAN+rVV10 is typically 20 to 30% too narrow, by our tests.", "With spin–orbit coupling a gap in r²SCAN+rVV10 is usually too narrow, so it needn't be nearer the real one than the gap without."], "caution": "Some of these results are doubtful; see the notes after them.", "values": {"electron_mass_mₑ": 0.31, "electron_masses_by_direction_mₑ": {"along b": 0.22, "at 3° from c": 0.34, "at 3° from the normal to the bc plane": 0.47}, "electron_density_of_states_mass_mₑ": 0.54, "effective_density_of_conduction_states_at_300_K_per_cm3": 1e+19, "conduction_bottom_at": "near k = (0.5, 0.46, −0.49)", "distance_to_the_next_conduction_band_eV": 0.0, "hole_mass_mₑ": 0.74, "hole_masses_by_direction_mₑ": {"at 4° from the normal to the ab plane": 0.57, "at 4° from a": 0.74, "along b": 1.1}, "hole_density_of_states_mass_mₑ": 1.1, "effective_density_of_valence_states_at_300_K_per_cm3": 3.1e+19, "valence_top_at": "near k = (0.44, 0, −0.23)", "distance_to_the_next_valence_band_eV": 0.27}, "structure": {"cell": {"a": 6.592, "b": 4.057, "c": 8.621, "beta": 105.8}, "sites": [["Tl", "2e", 0.1986, 0.25, 0.3394], ["Tl", "2e", 0.7242, 0.25, 0.9728], ["O", "2e", 0.0742, 0.25, 0.883], ["H", "2e", 0.1327, 0.25, 0.7913], ["Br", "2e", 0.7202, 0.25, 0.3701]], "relaxed_in": "r²SCAN+rVV10", "starting_structure": "a calculated one, made by putting other elements into a structure from the Materials Project or the Crystallography Open Database and relaxing it with the learned potential PET-OMat"}, "ground_state": {"method": "r²SCAN+rVV10", "program": "dft", "energy_above_hull_meV_per_atom": 18, "magnetic_order": "none"}, "notes_on_the_results": {"notes": ["A check of the slopes at some points suggests that the interpolation makes the electrons about 10% too light.", "The remaining notes are on the crystal's structure and ground state.", "The crystal's strongest bonds, judged by their lengths, formed chains before its relaxation, and now form a three-dimensional network."]}, "run_times": {"this_property": ["r²SCAN+rVV10 single point with band energies, 5 runs (10 atoms, 48 k-points): from 5 s (bands at 244 k-points) to 15 s (bands at 320 k-points) on 16 vCPUs, summing to 49 s.", "r²SCAN+rVV10 single point with band energies (10 atoms, 48 k-points, bands at 2 k-points): 7 s on 4 vCPUs (Intel Xeon).", "BoltzTraP2, band interpolation and Boltzmann transport (10 atoms, 4 bands, 557 irreducible k-points): 8 s on 4 vCPUs (Intel Xeon).", "Together these used 14 vCPU-minutes."]}}